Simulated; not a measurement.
{"formula": "ErBiW2O9", "space_group": "Pnma", "property": "a calculation that gave no result", "of": "relaxed structure and ground state", "method": {"name": "LAK", "program": "VASP 6.6.1", "in_general": "The crystal is relaxed with density functional theory in VASP, a plane-wave PAW code, using LAK, a meta-GGA functional, with spin. DFT starts from a learned potential's guess (PET-MAD or PET-OMat) where that lies near the starting structure, and from the starting structure too where the guess goes far. A few collinear magnetic orders are tried wherever a moment survives, and the relaxation keeps the starting symmetry unless such an order lowers it. All this is at 0 K, for perfectly ordered crystals, without zero-point energy, spin–orbit coupling, a Hubbard U or long-range dispersion forces. VASP gives the energies, forces and stresses, and our own optimiser moves the atoms and the cell, with the stress corrected for the finite cutoff."}, "notes": ["Its times may leave out other runs that it had begun."], "structure": {"relaxed_in": null, "starting_structure": "a calculated one from the Materials Project", "before_relaxation": {"space_group": "Pnma", "cell": {"a": 32.713, "b": 5.749, "c": 3.916}, "sites": [["Er", "4c", 0.1672, 0.25, 0.2399], ["Bi", "4c", 0.0267, 0.25, 0.7732], ["W", "4c", 0.2934, 0.25, 0.2684], ["W", "4c", 0.42, 0.25, 0.7629], ["O", "4c", 0.2382, 0.25, 0.2359], ["O", "4c", 0.2977, 0.25, 0.7479], ["O", "4c", 0.4267, 0.25, 0.2486], ["O", "8d", 0.0294, 0.5198, 0.2442], ["O", "8d", 0.1143, 0.5002, 0.2429], ["O", "8d", 0.1787, 0.0309, 0.7379]]}}, "notes_on_the_results": {"notes": ["It was stopped before it finished."]}, "run_times": {"this_calculation": ["The learned potential PET-OMat, first guess at the structure, which DFT may not use (52 atoms): 13 s on 4 vCPUs (AMD EPYC).", "VASP, LAK single point, unfinished (52 atoms, 18 k-points, spin-polarised, light settings): 6.0 h on 16 vCPUs (AMD EPYC).", "Together these used 96 vCPU-hours."]}}